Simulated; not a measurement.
{"formula": "HfH2S", "space_group": "R3m", "property": "lattice thermal conductivity", "of": {"temperature_K": 600}, "method": {"name": "the phonons' Boltzmann equation with three-phonon, four-phonon and isotope scattering, and wave-like tunnelling between branches, on forces from r²SCAN", "program": "The DFT code, phono3py 4.13 and FourPhonon 1.3, with our own scripts for the force constants", "known_error": "In our test of r²SCAN near 300 K on 44 crystals that are bonded in three dimensions, it lay typically 13% above single crystals' measured values and 50% above polycrystals', and one in ten was off by a factor of 2. None of those was a metal or a magnet, or held hydrogen."}, "notes": ["The conductivity is a mean over directions, for the perfect lattice as it is at 0 K, whether or not that survives to this temperature.", "The force constants were fitted to the forces in 150 randomly displaced supercells, with Born charges found by perturbation theory with r²SCAN.", "The strongest bonds set the cubic forces' share, which says little of a loosely held atom.", "The carriers' medians are weighted by the heat that each mode carries, and that of the free path needn't be the product of the other two. These medians follow whichever modes still carry the heat, so more scattering can raise them.", "Branches are counted from the lowest at each wavevector.", "The phonons' mesh has 3,375 wavevectors, and a listed mode's share of the heat is that of all its equivalent wavevectors together. The modes nearest Γ also stand for the longer waves that the mesh misses, so their shares, and those of the lowest frequencies, depend on the mesh.", "Tunnelling between branches is in the conductivity, and is left out of the shares of the heat and of the medians.", "The crystal is taken as perfectly ordered, and any mixing of its elements on one kind of site, as in a solid solution, would usually lower the conductivity, and greatly if their masses differ widely.", "Hydrogen's zero-point motion is large, and its effect on the force constants is left out. In our test, r²SCAN gave LiH 1.5 times its measured conductivity, and NaH 3 times a pressed pellet's.", "Wavevectors q are in the reciprocal axes of the conventional cell.", "The values leave out spin–orbit coupling."], "values": {"conductivity_W_per_m_K": 11, "conductivity_by_axis_W_per_m_K": {"a": 11, "b": 11, "c": 12}, "isotopically_pure_conductivity_W_per_m_K": 11, "conductivity_in_100_nm_grains_W_per_m_K": 7.5, "conductivity_by_axis_within_one_100_nm_grain_W_per_m_K": {"a": 8.1, "b": 8.1, "c": 6.4}, "frequency_below_which_heat_is_carried_in_100_nm_grains_cm-1": {"50%": 105, "90%": 184}, "percent_of_heat_by_the_lowest_three_branches_in_100_nm_grains": 91, "lattice_thermal_diffusivity_mm2_per_s": 3.9, "isochoric_heat_capacity_MJ_per_m3_K": 2.93, "heat_carriers": {"median_free_path_nm": 36, "median_speed_km_per_s": 3.0, "median_lifetime_ps": 10, "percent_of_heat_capacity_that_carries_half_the_heat": 1.6}, "frequency_below_which_heat_is_carried_cm-1": {"50%": 88, "90%": 151}, "percent_of_heat_by_frequency_cm-1": {"0 to 50": 26, "50 to 100": 34, "100 to 150": 30, "150 to 200": 4, "200 to 250": 0, "250 to 300": 2, "over 300": 4}, "percent_of_heat_by_branch": {"1": 22, "2": 36, "3": 36, "4": 1, "5": 2, "6": 0, "7 to 12": 4}, "modes_that_carry_the_most_heat": [{"branch": 1, "at": "q = (1/15, 0, 0)", "equivalent_wavevectors": 6, "frequency_cm-1": 23, "speed_km_per_s": 3.0, "lifetime_ps": 97, "percent_of_heat": 2.9}, {"branch": 3, "at": "q = (1/15, 0, 1/5)", "equivalent_wavevectors": 6, "frequency_cm-1": 50, "speed_km_per_s": 5.4, "lifetime_ps": 36, "percent_of_heat": 2.8}, {"branch": 3, "at": "q = (1/15, 0, 0)", "equivalent_wavevectors": 6, "frequency_cm-1": 44, "speed_km_per_s": 5.7, "lifetime_ps": 23, "percent_of_heat": 2.5}, {"branch": 3, "at": "q = (0, 0, 1/5)", "equivalent_wavevectors": 2, "frequency_cm-1": 31, "speed_km_per_s": 6.0, "lifetime_ps": 87, "percent_of_heat": 2.3}, {"branch": 3, "at": "q = (0, 1/15, 1/5)", "equivalent_wavevectors": 6, "frequency_cm-1": 48, "speed_km_per_s": 5.1, "lifetime_ps": 30, "percent_of_heat": 2.0}, {"branch": 2, "at": "q = (1/15, 0, 1/5)", "equivalent_wavevectors": 6, "frequency_cm-1": 34, "speed_km_per_s": 4.0, "lifetime_ps": 37, "percent_of_heat": 1.5}, {"branch": 2, "at": "q = (0, 0, 1/5)", "equivalent_wavevectors": 2, "frequency_cm-1": 15, "speed_km_per_s": 2.9, "lifetime_ps": 250, "percent_of_heat": 1.4}, {"branch": 1, "at": "q = (0, 0, 1/5)", "equivalent_wavevectors": 2, "frequency_cm-1": 15, "speed_km_per_s": 2.9, "lifetime_ps": 250, "percent_of_heat": 1.4}], "heat_capacity_weighted_anharmonic_linewidth_percent_of_frequency": 3.9, "cubic_forces_at_classical_thermal_displacements_percent_of_harmonic": 20, "four_phonon_percent_of_heat_carrying_phonons_scattering": 11, "tunnelling_percent_of_conductivity": 2}, "structure": {"cell": {"a": 3.417, "c": 12.996}, "sites": [["Hf", "3a", 0, 0, 0], ["H", "3a", 0, 0, 0.3091], ["H", "3a", 0, 0, 0.6067], ["S", "3a", 0, 0, 0.7957]], "relaxed_in": "r²SCAN", "starting_structure": "a calculated one from the Open Quantum Materials Database"}, "ground_state": {"method": "r²SCAN", "program": "dft", "energy_above_hull_meV_per_atom": 0, "magnetic_order": "none"}, "notes_on_the_results": {"notes": ["The conductivity would be 14% higher without four-phonon scattering, and 7% lower in the relaxation-time approximation.", "Our own correction for the longest sound waves, which phono3py's mesh samples poorly, gives 8% of the conductivity.", "The grains' walls are taken to scatter every phonon. The conductivity in grains includes 0.27 W/(m K) of tunnelling, which was calculated again with the walls' scattering added to the modes' widths. The values by axis within one grain include tunnelling.", "By the fitted force constants, the lowest optical mode at Γ is 241 cm⁻¹, moving the atoms mostly perpendicular to c, with 82% of its kinetic energy on S and 16% on Hf; and the lowest mode of the waves that double the cell, at q = (0, 0, 3/2), is 71 cm⁻¹, moving the atoms mostly perpendicular to c, with 92% of its kinetic energy on Hf. A mode can be low because its atoms are heavy, so these shares needn't show which atom is held most loosely.", "A separate calculation of its harmonic spectrum, by frozen waves, found no imaginary mode at its own wavevectors.", "The remaining notes are on the crystal's structure and ground state.", "At its size, the gap in r²SCAN is typically 20 to 40% too narrow, by our tests, and can be under half the real one."]}, "run_times": {"this_property": ["Drawing of randomly displaced supercells: 1 s on 4 vCPUs (Intel Xeon).", "r²SCAN single point, 150 runs: from 6 s (16 atoms, 3×3×3 k-mesh) to 20 s (32 atoms, 18 k-points) on 4 vCPUs, summing to 27 min.", "r²SCAN single point, 4 runs (32 atoms): from 8 s to 12 s (both of those: 32 k-points) on 16 vCPUs (AMD EPYC), summing to 40 s.", "r²SCAN DFPT permittivity and Born charges with their ground state (4 atoms, 675 k-points, 3,200-point k-mesh for the density and further k-points of its own for the field's response): 53 s on 4 vCPUs (AMD EPYC).", "phono3py and FourPhonon, phonon Boltzmann transport with three-phonon scattering and randomly sampled four-phonon processes, after a fit of force constants to given forces (4 atoms, 3,375 three-phonon q-points): 2.3 min on 16 vCPUs (Intel Xeon).", "Together these used 2.7 vCPU-hours."]}}